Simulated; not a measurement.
{"property": "core-level binding energies and their shifts (XPS)", "surface": "bare monoclinic HfO₂(001)", "species": "iPrOH (isopropanol), after a reaction on the surface. It is split into C3H7O (bonded to the surface's Hf) and H (bonded to the surface's O). Within the adsorbate 1 O–H bond opened. Within the slab 1 Hf–O bond opened and 1 Hf–O bond formed.", "structure_from": "r²SCAN+rVV10 in our DFT code relaxed it, after a search with a learned potential. That search was for the whole adsorbate and met this product on the way, so other products may lie lower, and the barrier to it wasn't calculated. In that functional it lies at -2.99 eV from the clean slab and the free adsorbate.", "series": ["Core levels of the products of the adsorption of water and the alcohols, ROH, on bare monoclinic HfO₂(001), changing the group R", "Core levels of the products of the adsorption of iPrOH on monoclinic HfO₂(001), changing how the surface is ended"], "slab": "The slab was cut from the bulk crystal, with 4 trilayers, of which the lowest is held. Its back is bare and relaxed. Here its cell has 65 O, 32 Hf, 3 C and 8 H in all, on 1.06 nm², which makes 0.95 of the added species per nm². The clean face is metastable, as a rearranged form of a slab of 96 atoms lies about 0.4 eV lower in r²SCAN+rVV10.", "definition": "A binding energy is the energy that takes one electron out of that atom's core shell, with the other electrons relaxed and the nuclei held, as in the main line of an X-ray photoelectron spectrum (XPS). It counts from the clean face's vacuum level, with the substrate's own lines held where they are on the clean face, as spectra are aligned in practice. A measured spectrum counts from the sample's Fermi level, and so lies several eV lower, so it's the distances between the lines here, the substrate's included, that compare with one. A shift is this line less the other, so that a positive one is a higher binding energy. Its initial-state part is the change in the depth of the shell's Kohn–Sham level without a hole, and its final-state part is the rest, which is negative where the hole is better screened. Satellites, multiplets and vibrations are left out.", "method": "Plane-wave PAW DFT in VASP 6.6.1, in r²SCAN, HSE06 and PBEsol, all on that one structure, with a cutoff of 450 eV, real-space projectors, Gaussian smearing of 0.05 eV, the Γ point, and the Coulomb kernel cut off across the vacuum. The PAW files are O, Hf_sv_GW, C and H. Each energy is the difference of two self-consistent total energies, with and without the hole (ΔSCF). The hole is spherical and has no spin, and the rest of the core is frozen. The runs have no spin. The electron leaves the slab. Our own classical correction turns the thin slab, with a hole in every cell, into a thick solid with one hole. It treats the hole as a charge in a layered dielectric (after Komsa and Pasquarello, Phys. Rev. Lett. 110, 095505, 2013), whose permittivity is the slab's own answer to a field in r²SCAN. With a hole the bands' fillings are held, with few or no empty bands, so VASP's warnings of too few bands and of their order are expected. The energy is minimised until a step gains under 3 meV, or for at most 16 steps (twice, if those still gain over 30), in PBEsol from the ground state's orbitals, and then in each other functional from the last one's. That aims at the state which grows out of the ground state, though where the hole pulls an empty level down, electrons can drift into it. Charges are Bader's, from critic2, and count the hole's own. They're only a rough guide to a shift, since a hole makes its atom's basin swell, and the border between two atoms of one element moves easily. So a species' gain of Bader electrons overstates what the hole draws from the slab, most of all where its atom is bonded to the surface. A bond here is a distance within about 0.4 Å of the sum of two covalent radii.", "scale": "The calculation gives only differences, so each functional is made to match one measured line of each element, which no shift depends on: O 1s at 539.9 eV in H2O gas (as given by Ozaki et al., 2016); C 1s at 290.84 eV in CH4 gas (as given by Wang and Chong, 2025); Hf 4f7/2 at 14.2 eV from the Fermi level in hafnium (as given by the X-Ray Data Booklet), with HSE06 made to match r²SCAN on HfCl4 gas instead. ", "known_errors": "Our lab check was on OH, water and small molecules on oxides, half of them on TiO₂. r²SCAN missed 14 measured shifts between two lines of one element in one sample by 0.30 eV on average, or 11% of their mean size (HSE06 by 0.31 eV and PBEsol by 0.29 eV), and by 1.1 at most, and had the right sign in 14 of the 14 of 0.2 eV or more. It missed 4 distances between lines of unlike elements by 0.34 eV on average, or 0.16% (HSE06 by 0.26 eV and PBEsol by 0.53 eV), and by 0.5 at most. That met our own marks. It had no case like this one, with such a species on this sort of substrate, so these values' errors may be larger. A transition metal's own line in a compound is less sure: r²SCAN missed 6 measured shifts of Ti, Cr, Fe and Co between gases by 0.45 eV on average, or 18% (HSE06 by 0.30 eV). The scale of Hf is set in a metallic crystal, and carries over to other materials less well. On such scales r²SCAN's binding energies of gases were off from measurements by -0.1 to +0.1 eV for Sn, -1.2 to -0.3 eV for Ti, -1.1 to -0.3 eV for Cr, +0.3 to +0.4 eV for Fe and +0.2 to +0.9 eV for Co (at most 0.3%), and no other element was tested. A distance between such a line and another element's has that error too, and shifts between like compounds should be surer. On the molecules by which we chose the PAW files, r²SCAN's shifts differed on average from those of all-electron PySCF, whose whole core relaxes, by 0.03 eV for O (2%; 8 molecules; 0.05 eV in the final-state part alone), 0.05 eV for C (1%; 10 molecules; 0.03 eV in the final-state part alone) and 0.04 eV for Hf (2%; 3 molecules; 0.25 eV in the final-state part alone). In tests on a few insulators and semiconductors, a line moved by 0.03 eV on average and 0.16 at most with the holes twice as far apart, at the same coverage (21 holes, in PBEsol); by 0.03 eV on average and 0.10 at most with a thicker slab (9 holes, in PBEsol); by 0.01 eV on average and 0.08 at most with a finer k-mesh (15 holes, in PBEsol); by 0.03 eV on average and 0.13 at most with a cutoff of 600 eV and exact projectors (9 holes, in r²SCAN). Between our thin slabs of one compound, the distance of the substrate's own lines from each other varies by up to about 0.4 eV (0.7 in SrTiO₃). No shift of a surface species from a free molecule was checked against measurements, and such a one also has the error of the face's vacuum level. The lines are for this coverage, and include the field of the species in the other cells. In three PBEsol tests outside metals, a quarter of the coverage moved a line by 0.14 to 0.37 eV, or 14 to 27% of the species' change to the vacuum level. A line also depends on its structure: bonds 0.02 Å shorter moved one molecule's Hf 4f by 0.22 eV.", "substrate": {"about": "Its own lines are of a hole on one atom near the clean slab's middle, which is only 5 Å under its outermost atoms, moved by their initial-state shifts to the mean of that element's atoms there.", "binding_energy_eV": {"Hf 4f7/2": {"r²SCAN": 22.11, "HSE06": 22.1, "PBEsol": 21.76}, "O 1s": {"r²SCAN": 536.05, "HSE06": 536.04, "PBEsol": 536.18}}, "standard_deviation_of_those_atoms'_levels_in_r²SCAN_eV": {"Hf": 0.02, "O": 0.19}, "electronic_permittivity_in_the_slab's_middle_in_r²SCAN": 4.2, "change_of_the_vacuum_level_from_the_clean_face's_in_r²SCAN_eV": -0.37}, "lines": [{"line": "O 1s", "atom": "O1", "which_is": "O in C3H7O, bonded to C, and to Hf of the surface", "atoms_like_it_with_itself": 1, "bond_lengths_ang": {"C": [1.44], "surface Hf": [1.96]}, "hydrogen_bonds": ["accepted from O, 1.88 Å from the H"], "height_over_the_clean_face's_outermost_heavy_atom_ang": 0.7, "binding_energy_eV": {"r²SCAN": 536.65, "HSE06": 536.6, "PBEsol": 536.78}, "shifts": [{"from": "the substrate's own line", "eV": {"r²SCAN": 0.6, "HSE06": 0.56, "PBEsol": 0.6}, "initial-state_part_in_r²SCAN_eV": 0.05, "final-state_part_in_r²SCAN_eV": 0.55}, {"from": "free iPrOH's O bonded to H and C", "eV": {"r²SCAN": -1.85, "HSE06": -1.89, "PBEsol": -1.78}, "initial-state_part_in_r²SCAN_eV": 0.73, "final-state_part_in_r²SCAN_eV": -2.58}], "in_r²SCAN": {"bader_charge_without_and_with_the_hole_e": [-1.23, -0.72], "species'_gain_of_bader_electrons_with_the_hole": 0.28, "correction_for_the_hole's_images_already_included_eV": 3.21}}, {"line": "C 1s", "atom": "C2", "which_is": "C in C3H7O, bonded to H, O and 2 C", "atoms_like_it_with_itself": 1, "bond_lengths_ang": {"H": [1.1], "O": [1.44], "C": [1.52, 1.52]}, "height_over_the_clean_face's_outermost_heavy_atom_ang": 2.1, "binding_energy_eV": {"r²SCAN": 291.8, "HSE06": 291.85, "PBEsol": 291.83}, "shifts": [{"from": "free iPrOH's C bonded to H, O and 2 C", "eV": {"r²SCAN": -0.45, "HSE06": -0.46, "PBEsol": -0.48}, "initial-state_part_in_r²SCAN_eV": 0.85, "final-state_part_in_r²SCAN_eV": -1.3}], "in_r²SCAN": {"bader_charge_without_and_with_the_hole_e": [0.52, -0.56], "species'_gain_of_bader_electrons_with_the_hole": 0.16, "correction_for_the_hole's_images_already_included_eV": 3.43}}, {"line": "C 1s", "atom": "C3", "which_is": "C in C3H7O, bonded to 3 H and C", "atoms_like_it_with_itself": 2, "bond_lengths_ang": {"H": [1.09, 1.09, 1.09], "C": [1.52]}, "height_over_the_clean_face's_outermost_heavy_atom_ang": 2.6, "binding_energy_eV": {"r²SCAN": 290.03, "HSE06": 290.03, "PBEsol": 290.03}, "shifts": [{"from": "free iPrOH's C bonded to 3 H and C (the mean of 2 such atoms, at 290.64 eV in r²SCAN, which lie from 290.56 to 290.73)", "eV": {"r²SCAN": -0.62, "HSE06": -0.63, "PBEsol": -0.65}, "initial-state_part_in_r²SCAN_eV": 0.54, "final-state_part_in_r²SCAN_eV": -1.16}], "in_r²SCAN": {"bader_charge_without_and_with_the_hole_e": [0.01, -1.15], "species'_gain_of_bader_electrons_with_the_hole": 0.12, "correction_for_the_hole's_images_already_included_eV": 3.54}}, {"line": "Hf 4f7/2", "atom": "Hf4", "which_is": "surface Hf bonded to 4 O, and to O of the species", "atoms_like_it_with_itself": 1, "bond_lengths_ang": {"O": [1.93, 1.97, 2.08, 2.26], "species O": [1.96]}, "height_over_the_clean_face's_outermost_heavy_atom_ang": -0.8, "binding_energy_eV": {"r²SCAN": 21.76, "HSE06": 21.75, "PBEsol": 21.45}, "shifts": [{"from": "the substrate's own line", "eV": {"r²SCAN": -0.36, "HSE06": -0.35, "PBEsol": -0.31}, "initial-state_part_in_r²SCAN_eV": -0.6, "final-state_part_in_r²SCAN_eV": 0.24}], "in_r²SCAN": {"bader_charge_without_and_with_the_hole_e": [2.54, 2.69], "correction_for_the_hole's_images_already_included_eV": 3.0}}, {"line": "O 1s", "atom": "O5", "which_is": "surface O bonded to H and 2 Hf", "atoms_like_it_with_itself": 1, "bond_lengths_ang": {"H": [0.98], "Hf": [2.07, 2.19]}, "hydrogen_bonds": ["donated to O, 1.88 Å from the H"], "height_over_the_clean_face's_outermost_heavy_atom_ang": 0.0, "binding_energy_eV": {"r²SCAN": 537.29, "HSE06": 537.28, "PBEsol": 537.31}, "shifts": [{"from": "the substrate's own line", "eV": {"r²SCAN": 1.25, "HSE06": 1.24, "PBEsol": 1.12}, "initial-state_part_in_r²SCAN_eV": 0.35, "final-state_part_in_r²SCAN_eV": 0.9}], "in_r²SCAN": {"bader_charge_without_and_with_the_hole_e": [-1.33, -0.81], "correction_for_the_hole's_images_already_included_eV": 3.03}}, {"line": "Hf 4f7/2", "atom": "Hf6", "which_is": "surface Hf bonded to 6 O", "atoms_like_it_with_itself": 1, "bond_lengths_ang": {"O": [2.04, 2.05, 2.1, 2.14, 2.19, 2.22]}, "height_over_the_clean_face's_outermost_heavy_atom_ang": -0.9, "binding_energy_eV": {"r²SCAN": 22.2, "HSE06": 22.2, "PBEsol": 21.86}, "shifts": [{"from": "the substrate's own line", "eV": {"r²SCAN": 0.09, "HSE06": 0.1, "PBEsol": 0.1}, "initial-state_part_in_r²SCAN_eV": -0.09, "final-state_part_in_r²SCAN_eV": 0.18}], "in_r²SCAN": {"bader_charge_without_and_with_the_hole_e": [2.65, 2.79], "correction_for_the_hole's_images_already_included_eV": 2.92}}], "agreement_of_the_functionals": {"shifts_whose_sign_they_agree_on": 6, "shifts_whose_sign_they_disagree_on": 0, "other_shifts_within_0.1_eV_of_zero_in_one_or_more": 1, "their_mean_span": "0.06 eV, or 7% of the shifts' mean size"}, "clean_face's_top_atoms'_binding_energies_in_r²SCAN_eV": ["O bonded to 2 Hf, 0.3 Å deep: 535.15", "Hf bonded to 5 O, 0.9 Å deep: 22.14", "Hf bonded to 6 O, 1.1 Å deep: 21.97", "O bonded to 3 Hf, 1.7 Å deep: 536.33", "O bonded to 4 Hf, 2.0 Å deep: 536.36", "O bonded to 4 Hf, 2.6 Å deep: 536.13"], "structure": {"about": "In Å, with z along the outward normal. The atoms with lines are numbered, and the rest of the species and the slab's nearest atoms follow.", "cell_ang": [[10.179, 0.0, 0.0], [0.0, 10.368, 0.0], [0.0, 0.0, 24.0]], "atoms": ["O1 0.00 0.00 0.00", "C2 -0.08 -0.39 1.38", "C3 -1.50 -0.21 1.87", "Hf4 -0.92 0.92 -1.47", "O5 2.64 -0.55 -0.68", "Hf6 4.23 0.68 -1.54", "C 0.40 -1.82 1.54", "H -0.26 -2.49 0.98", "H 1.43 -1.94 1.19", "H 0.37 -2.11 2.59", "H 0.58 0.29 1.94", "H -1.85 0.81 1.72", "H -2.17 -0.90 1.34", "H -1.57 -0.45 2.94", "H 1.85 -0.14 -0.26", "O -2.12 2.16 -0.61", "O 0.48 2.04 -2.27", "O 3.14 2.18 -0.69", "O 5.54 2.05 -2.32", "Hf 2.41 -2.19 -1.91", "O -1.51 -0.70 -2.63", "O 5.89 -0.51 -1.02", "O 3.78 -0.89 -2.92", "O 3.21 1.66 -3.26", "O -1.92 1.83 -3.28", "O -1.99 -3.17 -0.69", "O 3.33 -3.51 -0.73", "O 1.30 -1.05 -3.52", "Hf -0.72 -4.39 -1.59", "Hf -3.16 3.31 -1.84", "O 0.61 -3.04 -2.19", "Hf -0.34 2.85 -4.15", "Hf 4.71 2.83 -4.13", "Hf -3.08 -1.86 -1.82", "Hf 2.50 0.21 -4.52", "Hf 1.94 3.34 -1.76", "Hf -2.60 0.29 -4.52"]}, "run_times": ["the ground state of a slab in VASP, in PBEsol and then r²SCAN and then HSE06, with its answer to a field (108 atoms): 1,992 s on 16 vCPUs (AMD EPYC).", "a core hole of a slab in VASP, in PBEsol and then r²SCAN and then HSE06, 6 runs (108 atoms): 933 to 1,293 s each on 16 vCPUs (AMD EPYC, Intel Xeon)."]}